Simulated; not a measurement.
{"formula": "Sr2NiNbO6", "space_group": "C2/m", "property": "magnetic moments under pressure", "method": {"name": "r²SCAN+U (U = 2.4 eV on Ni), from cells of slightly less and more volume with the shape and atoms relaxed, at 0 K", "program": "dft", "known_error": "In our tests of r²SCAN on three strongly magnetic metals, the net moment's fall with pressure was within 12% of the measured one in two of them, but three times too small in YFe₂, and in 29 crystals whose d ln m/d ln V was 1 or more, another meta-GGA found no magnetic order in half, and typically differed by a factor of two in the rest."}, "notes": ["The remaining notes are on the crystal's structure and ground state.", "r²SCAN+U can choose the wrong magnetic order, or give one to a crystal that really has none."], "caution": "Some of these results are doubtful; see the notes after them.", "values": {"log_moment_slope_with_log_volume": 2.13, "hydrostatic_bulk_modulus_GPa": 157}, "structure": {"cell": {"a": 9.603, "b": 5.55, "c": 5.568, "beta": 125.43}, "sites": [["Sr", "4i", 0.2503, 0, 0.7509], ["Ni", "2a", 0, 0, 0], ["Nb", "2d", 0, 0.5, 0.5], ["O", "4i", 0.2491, 0, 0.2801], ["O", "8j", 0.0157, 0.2497, 0.7658]], "relaxed_in": "r²SCAN+U (U = 2.4 eV on Ni)", "starting_structure": "a calculated one from the Alexandria database"}, "ground_state": {"method": "r²SCAN+U", "program": "dft", "energy_above_hull_meV_per_atom": 9, "magnetic_order": "ferromagnetic", "kind_of_order_is_decided_in_this_method": false}, "notes_on_the_results": {"notes": ["With 2% less and more volume (steps of 0.02 in ln V), and the shape and atoms relaxed, in the same magnetic order, the pressure changes by +3.31 and −2.98 GPa, which is a bulk modulus of 157 GPa. Each 1% of volume changes a by 0.34%, b by 0.33% and c by 0.32%, and the angles too.", "The integral of the spin density's size, which is 0.17 μB per atom, changes by −4.08% when squeezed and by +4.42% when stretched, so d ln m/d ln V is 2.13. The net moment doesn't change.", "Its elastic constants didn't settle whether the structure is mechanically stable, and these results are for it with its symmetry kept.", "The remaining notes are on the crystal's structure and ground state.", "The crystal's relaxation began in space group P2_1/c with 20 atoms in the primitive cell, and ended within 0.03 Å of the higher symmetry of space group C2/m.", "The magnetic order is undecided, since the lowest states are too close to rank with confidence.", "The crystal comes out as a metal with its U, which suits insulators: a U favours moments, and an order of charges or orbitals that would open a gap can be missed."]}, "run_times": {"this_property": ["r²SCAN+U relaxation in a fixed cell, 7 runs (20 atoms, 378 k-points, spin-polarised): from 40 s (1 step) to 1.9 min (5 steps) on 16 vCPUs (AMD EPYC), summing to 8.9 min."]}}